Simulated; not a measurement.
{"formula": "NbRhSn", "space_group": "F-43m", "property": "Seebeck coefficient against doping and temperature", "of": {"carriers": "electrons"}, "method": {"name": "Boltzmann equation at a constant relaxation time, on HSE06's bands with spin–orbit coupling, as our own script fitted them to its levels and r²SCAN's", "program": "The DFT code and BoltzTraP2 26.3.1", "known_error": "In our tests on 16 doped crystals with gaps under 1 eV in r²SCAN, it missed 66 measured coefficients by 20 μV/K in the median, and nine in ten by under 70."}, "notes": ["BoltzTraP2 interpolated the bands from 233 k-points that symmetry leaves distinct, and misses further points near the edges by about 2 meV.", "In an intermetallic compound of a transition metal, HSE06 can make the gap far too wide.", "Each mass is that of one parabolic band with as many electrons and the same conductivity or Seebeck coefficient.", "While one sign of carrier conducts, the coefficient depends on how the relaxation time changes with energy, and not on its length. The second set of values has scattering in proportion to the density of states, which in doped crystals missed measurements by more, nearly always falling short, and sometimes had the wrong sign.", "Doping only moves the Fermi level in the static crystal's bands, which is crude at 10²¹ per cm³. Phonon drag and polarons are left out, and whether the crystal can be so doped or so heated isn't calculated.", "The remaining notes are on the crystal's structure and ground state.", "In an intermetallic compound, boride, carbide or silicide of a transition metal, the gap in r²SCAN can be too wide as well as too narrow."], "caution": "Some of these results are doubtful; see the notes after them.", "structure": {"cell": {"a": 6.165}, "sites": [["Nb", "4a", 0, 0, 0], ["Rh", "4c", 0.25, 0.25, 0.25], ["Sn", "4b", 0.5, 0.5, 0.5]], "relaxed_in": "r²SCAN", "starting_structure": "a calculated one from the Open Quantum Materials Database"}, "values": {"net_doping_per_cm3": [1e+18, 1e+19, 1e+20, 1e+21], "seebeck_coefficient_microvolt_per_K": {"300 K": [-437, -245, -90, -30], "600 K": [-534, -338, -159, -68], "900 K": [-600, -407, -222, -110]}, "seebeck_coefficient_with_scattering_by_density_of_states_microvolt_per_K": {"300 K": [-380, -191, -49, 32], "600 K": [-470, -275, -98, 27], "900 K": [-526, -329, -142, 7]}, "conductivity_over_relaxation_time_1e18_per_ohm_m_s": {"300 K": [0.11, 1.0, 9.2, 51], "600 K": [0.092, 0.91, 8.3, 48], "900 K": [0.076, 0.75, 7.0, 43]}, "undoped_seebeck_coefficient_microvolt_per_K": {"900 K": -294}, "undoped_seebeck_coefficient_with_scattering_by_density_of_states_microvolt_per_K": {"900 K": -675}, "undoped_conductivity_over_relaxation_time_1e18_per_ohm_m_s": {"900 K": 0.0073}, "undoped_carriers_of_each_sign_per_cm3": {"900 K": 6.9e+16}, "fermi_level_above_the_conduction_band_bottom_eV": {"300 K": [-0.07, 0.0, 0.11, 0.37], "600 K": [-0.19, -0.07, 0.08, 0.34], "900 K": [-0.35, -0.17, 0.03, 0.3]}, "conductivity_mass_in_electron_masses": {"300 K": [0.27, 0.27, 0.3, 0.55], "600 K": [0.31, 0.31, 0.34, 0.59], "900 K": [0.37, 0.38, 0.41, 0.66]}, "seebeck_mass_in_electron_masses": {"300 K": [0.65, 0.65, 0.68, 1.0], "600 K": [0.69, 0.69, 0.72, 1.2], "900 K": [0.78, 0.79, 0.83, 1.3]}, "highest_power_factor_over_relaxation_time_1e10_W_per_m_K2_s": {"300 K": 8.1, "600 K": 22, "900 K": 52}, "doping_at_that_power_factor_per_cm3": {"300 K": 4e+19, "600 K": 1e+21, "900 K": 1e+21}, "seebeck_coefficient_at_that_power_factor_microvolt_per_K": {"300 K": -138, "600 K": -68, "900 K": -110}, "with_a_coefficient_of_at_least_100_microvolt_per_K": {"highest_power_factor_over_relaxation_time_1e10_W_per_m_K2_s": {"600 K": 21}, "doping_at_that_power_factor_per_cm3": {"600 K": 1e+20}, "seebeck_coefficient_at_that_power_factor_microvolt_per_K": {"600 K": -140}}, "gap_of_these_bands_eV": 1.28}, "ground_state": {"method": "r²SCAN", "program": "dft", "energy_above_hull_meV_per_atom": 0, "magnetic_order": "none"}, "notes_on_the_results": {"notes": ["The bands are r²SCAN's, corrected by a fit to HSE06's own levels at 58 k-points. Near the edges the fit misses a point that is left out of it by about 4 meV, on average.", "The bands have a gap of 1.28 eV, against a gap of 0.85 eV in r²SCAN with spin–orbit coupling.", "Within 0.3 eV of their bottom, the conduction bands have minima at X (3 valleys). Valleys with a barrier of under 15 meV between them count as one.", "The undoped values hang on the gap, and the coefficient above all on the assumption that electrons and holes have the same relaxation time. At 900 K they hold only for a perfect crystal, since a real one's defects can outnumber so few carriers. At 300 and 600 K the gap is too wide for the sums to give them.", "The highest power factor is sought among the dopings of 10¹⁷ to 10²¹ per cm³ that give the coefficient the carriers' own sign, and leave the Fermi level within 0.5 eV of the gap. At 600 and 900 K it is still rising at one of those limits. At 600 K its coefficient is under 100 μV/K in size, so the carriers' own conduction of heat would leave a poor thermoelectric.", "The remaining notes are on the crystal's structure and ground state.", "Learned potentials relaxed some other structures of this formula and put them higher, and DFT didn't calculate them, so one may still be lower."]}, "run_times": {"this_property": ["r²SCAN+SOC single point with band energies, 5 runs (3 atoms, 6×6×6 k-mesh): from 7 s (bands at 7 k-points) to 18 s (bands at 150 k-points) on 4 vCPUs (AMD EPYC), summing to 59 s.", "Gaussian-process model of a hybrid's correction to the bands, 3 runs: 2 s each on 4 vCPUs (Intel Xeon), summing to 6 s.", "HSE06+SOC single point with band energies, 2 runs (3 atoms, 5×5×5 k-mesh, light settings): 32 s (bands at 20 k-points) and 33 s (bands at 28 k-points) on 16 vCPUs (AMD EPYC).", "BoltzTraP2, band interpolation and Boltzmann transport (3 atoms, 12 bands, 233 irreducible k-points): 27 s on 4 vCPUs (Intel Xeon).", "BoltzTraP2, band interpolation and search for valleys (3 atoms, 12 bands, 233 irreducible k-points): 43 s on 4 vCPUs (Intel Xeon).", "Together these used 26 vCPU-minutes."]}}